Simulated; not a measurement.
{"formula": "SrLa2Pt2", "space_group": "P4/mbm", "property": "Bader charges", "method": {"name": "r²SCAN, with Bader's analysis of the density", "program": "our DFT code", "known_error": "In our tests on over 100 crystals, our DFT code's and VASP's mean charges of an element differed by 0.01 e in the median, and by about 0.3 e at most, in perchlorates, where our DFT code's match a calculation with all the electrons."}, "notes": ["A Bader charge is not an oxidation state: in a salt it's usually smaller, and in an alloy it also counts how the atoms share the space.", "Our own script averages the atoms' charges, and gives any maximum of the density on a bond between two like atoms of a non-metal or metalloid to those atoms.", "Electrons between the atoms, as in an electride, count as an atom's unless the density has a maximum there.", "The values leave out spin–orbit coupling."], "structure": {"cell": {"a": 8.198, "c": 4.122}, "sites": [["Sr", "2a", 0, 0, 0], ["La", "4h", 0.155, 0.655, 0.5], ["Pt", "4g", 0.3627, 0.8627, 0]], "relaxed_in": "r²SCAN", "starting_structure": "a calculated one from the Alexandria database"}, "values": {"mean_charges_e": {"Sr": 0.9, "La": 1.36, "Pt": -1.81}, "mean_basin_volumes_Å3": {"Sr": 24.0, "La": 24.4, "Pt": 32.9}}, "ground_state": {"method": "r²SCAN", "program": "our DFT code", "energy_above_hull_meV_per_atom": 83, "magnetic_order": "none"}, "run_times": {"this_property": ["Our DFT code, r²SCAN single point with Bader charges (10 atoms, 350 k-points): 32 s on 4 vCPUs (AMD EPYC)."]}}